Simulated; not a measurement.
{"material": "amorphous Ta₀.₆Sc₀.₄O₂.₁ on monolayer MoS₂", "family": "amorphous insulators on monolayer channels", "design": {"channel": "MoS2", "host": "Ta", "guest": "Sc", "share": 0.4, "nitrogen": 0}, "what": "one periodic stack of amorphous Ta₀.₆Sc₀.₄O₂.₁ and monolayer MoS₂, with two interfaces", "formula": "Mo12Sc14Ta22H8O80S24", "method": "A stack is periodic, with one perfect trigonal prismatic sheet of 12 formula units between the two faces of a film of the insulator. The film was melted and quenched alone by the learned potential PET-MAD, with every mass set to 25 u, and four hydrogens on each face, which extra anions balance (two H₂O in an oxide). Restraints kept it within 21 Å, the anions apart, and each hydrogen on an anion near its face. That potential, with D3's dispersion, laid the sheet on the film and set the stack's height. Then r²SCAN+rVV10 relaxed its atoms for up to about eight steps at Γ, and r²SCAN at one other k-point lined up the sheet and the film's middle by the potentials at their atoms. The insulator's edges are medians over 6 cells of the glass alone, which PET-MAD quenched and r²SCAN relaxed. They are from PBE0 with 1/ε∞ of exact exchange, in one snapshot of PET-MAD's zero-point and 300 K vibrations. The sheet is cut from the 2H crystal, as r²SCAN+rVV10 relaxes that. Its edges are the free sheet's in HSE06, each moved as spin–orbit coupling moves r²SCAN's. The code is our DFT code, but for the crystal, the spin–orbit shifts and the glass's ε∞, which are VASP's.", "check_against_measurements": {"summary": "This method failed its check, against 20 barriers for holes by photoemission on MoS₂ and WS₂ of one or more layers. A change of insulator was 1.31 eV off (root mean square), where 0.5 was allowed and predicting no change gives 1.28. The values were 1.0 eV off, and the worst, one each of TiO₂ and ZnO, 2.5 eV. Three changes of channel on silica were 0.95 eV off, against 0.57. Six conduction edges by internal photoemission were from 0.4 eV too low to 1.4 eV too high. These figures are from before hydrogen was tethered to the anions in the melt. The channel's gap, which the barrier for electrons subtracts, is unchecked, as are the density, the permittivity and the bonds.", "properties": {}}, "caveats": ["The barriers rest on the dipoles of the film's faces, which the potential and the assumed amount of hydrogen set, and the standard errors leave that out. The potential feels no long-range field, and nothing keeps a film unpolarised. So a stack's barriers are for the film's middle, between faces whose own can differ by 2 eV. An insulator that is grown on a sheet may meet it quite differently, and its screening of the sheet's gap isn't included.", "A stack has a gap if r²SCAN gives it over 0.3 eV at its one k-point. The others are averaged in, and the mean is unsound if they are the majority.", "By our own rule, a cell is partly crystallised if its cations' strongest Bragg peak is over half a perfect crystal's. Glassy ones have 0.15 to 0.4 of it, and some lie between.", "The hybrid's gaps of these glasses can miss those of real films by about 2 eV either way. Silica's is 9.9 eV against a measured 8.9 (Afanas'ev and Stesmans, 2000).", "The quick quench leaves defects in some films, such as molecules of water, or silicon with under four anions."], "this_stack": {"electron_barrier_ev": 1.43, "hole_barrier_ev": 2.368, "r2scan_gap_at_one_k_point_ev": 2.118}, "mean_of_all_stacks": {"electron_barrier_ev": 1.823, "hole_barrier_ev": 1.975, "percent_with_a_gap": 100.0}, "partly_crystallised": false, "strongest_bragg_peak_of_the_cations": 0.346, "closest_pair_across_without_hydrogen": {"atoms": "S–O", "angstrom": 2.82}, "hydrogens_on_no_anion": 0, "oxygens_with_two_or_more_hydrogens": 0, "quench_ps": 14.4, "structure_from_learned_potential": {"lattice_angstrom": [[11.0, 0.0, 0.0], [-5.5, 9.526, 0.0], [0.0, 0.0, 24.327]], "sites_fractional": [["Mo", 0.1792, 0.6709, 0.0565], ["S", 0.8429, 0.3365, 0.9931], ["S", 0.8434, 0.3367, 0.1214], ["Mo", 0.3438, 0.0039, 0.0568], ["S", 0.0101, 0.6689, 0.9948], ["S", 0.0122, 0.6702, 0.1204], ["Mo", 0.177, 0.1698, 0.0569], ["S", 0.8443, 0.837, 0.9926], ["S", 0.8428, 0.837, 0.1205], ["Mo", 0.3424, 0.5033, 0.0556], ["S", 0.0104, 0.1702, 0.9929], ["S", 0.0097, 0.1696, 0.1207], ["Mo", 0.5096, 0.8381, 0.0557], ["S", 0.1757, 0.5033, 0.9923], ["S", 0.178, 0.505, 0.1201], ["Mo", 0.5101, 0.3363, 0.0567], ["S", 0.177, 0.0035, 0.9931], ["S", 0.1775, 0.0041, 0.1212], ["Mo", 0.677, 0.6704, 0.0562], ["S", 0.3434, 0.3357, 0.9925], ["S", 0.3437, 0.3383, 0.1203], ["Mo", 0.8433, 0.0031, 0.0564], ["S", 0.5105, 0.6708, 0.9917], ["S", 0.5083, 0.6711, 0.1188], ["Mo", 0.6766, 0.1703, 0.057], ["S", 0.3432, 0.8382, 0.9922], ["S", 0.3443, 0.8377, 0.1205], ["Mo", 0.8424, 0.5019, 0.0573], ["S", 0.5105, 0.1702, 0.993], ["S", 0.51, 0.1708, 0.1208], ["Mo", 0.0104, 0.8375, 0.0573], ["S", 0.677, 0.5029, 0.9929], ["S", 0.6766, 0.504, 0.1202], ["Mo", 0.01, 0.337, 0.0569], ["S", 0.6778, 0.0051, 0.9926], ["S", 0.6766, 0.003, 0.1203], ["Ta", 0.3836, 0.8422, 0.3078], ["Ta", 0.1146, 0.0624, 0.3487], ["O", 0.9233, 0.8183, 0.4824], ["O", 0.0109, 0.8081, 0.5825], ["O", 0.7876, 0.1579, 0.596], ["Sc", 0.4225, 0.1632, 0.6931], ["O", 0.692, 0.7113, 0.4148], ["O", 0.9189, 0.9778, 0.3869], ["Ta", 0.6921, 0.2593, 0.6135], ["Ta", 0.4364, 0.898, 0.4555], ["Ta", 0.7619, 0.0147, 0.4023], ["O", 0.9563, 0.4326, 0.3173], ["Ta", 0.7271, 0.5894, 0.2653], ["Ta", 0.5698, 0.4423, 0.7936], ["O", 0.8598, 0.2032, 0.3759], ["O", 0.3598, 0.4878, 0.6191], ["O", 0.6029, 0.7434, 0.5543], ["O", 0.0919, 0.9893, 0.2797], ["O", 0.7326, 0.0799, 0.7065], ["Sc", 0.7548, 0.5209, 0.6831], ["O", 0.4984, 0.7732, 0.4421], ["O", 0.5747, 0.572, 0.3158], ["Ta", 0.5291, 0.663, 0.6293], ["Ta", 0.1445, 0.549, 0.4821], ["O", 0.4456, 0.3657, 0.7351], ["O", 0.4682, 0.308, 0.8485], ["O", 0.381, 0.6747, 0.3225], ["O", 0.6025, 0.0594, 0.421], ["O", 0.4961, 0.9402, 0.5304], ["O", 0.6967, 0.5791, 0.513], ["Sc", 0.4992, 0.9283, 0.7156], ["O", 0.5062, 0.8296, 0.6369], ["O", 0.5243, 0.9764, 0.2616], ["O", 0.814, 0.4633, 0.583], ["Sc", 0.9001, 0.0917, 0.6536], ["O", 0.8975, 0.3019, 0.7925], ["O", 0.1109, 0.2494, 0.613], ["O", 0.0984, 0.3649, 0.2317], ["O", 0.2303, 0.513, 0.8313], ["O", 0.0641, 0.8619, 0.3745], ["O", 0.2501, 0.4629, 0.7324], ["O", 0.3106, 0.198, 0.6368], ["Sc", 0.3741, 0.9026, 0.6014], ["O", 0.0405, 0.9971, 0.6679], ["O", 0.5302, 0.6668, 0.708], ["O", 0.0342, 0.8459, 0.7671], ["O", 0.5571, 0.3243, 0.4557], ["Ta", 0.6905, 0.7822, 0.7663], ["O", 0.0028, 0.5701, 0.5174], ["Sc", 0.4903, 0.1687, 0.3914], ["O", 0.6697, 0.399, 0.254], ["O", 0.07, 0.4878, 0.4146], ["O", 0.5194, 0.5895, 0.8087], ["Sc", 0.0892, 0.328, 0.7898], ["O", 0.9919, 0.6077, 0.7862], ["Ta", 0.9951, 0.2913, 0.2897], ["O", 0.8973, 0.6898, 0.2279], ["O", 0.6799, 0.3101, 0.3578], ["O", 0.8438, 0.6705, 0.3295], ["O", 0.3163, 0.5559, 0.5166], ["Ta", 0.395, 0.1925, 0.5154], ["Sc", 0.1389, 0.7603, 0.724], ["O", 0.8416, 0.5531, 0.4268], ["O", 0.0972, 0.2224, 0.3306], ["O", 0.6975, 0.3875, 0.7591], ["O", 0.2481, 0.7481, 0.4681], ["O", 0.3041, 0.92, 0.6826], ["O", 0.8528, 0.9558, 0.59], ["Ta", 0.8928, 0.6973, 0.8247], ["O", 0.0535, 0.1306, 0.8174], ["O", 0.7717, 0.9926, 0.4777], ["O", 0.5975, 0.3388, 0.6569], ["Sc", 0.6956, 0.9725, 0.5511], ["O", 0.8245, 0.1384, 0.2585], ["O", 0.2477, 0.1149, 0.7431], ["O", 0.638, 0.8786, 0.351], ["O", 0.0204, 0.7829, 0.8817], ["O", 0.811, 0.3257, 0.4649], ["O", 0.5521, 0.8341, 0.7821], ["O", 0.4149, 0.3882, 0.5232], ["O", 0.2008, 0.1707, 0.5248], ["O", 0.9765, 0.6316, 0.6705], ["O", 0.6948, 0.6447, 0.6317], ["O", 0.3745, 0.0648, 0.4608], ["Sc", 0.8107, 0.7692, 0.5555], ["O", 0.8261, 0.3452, 0.678], ["Ta", 0.5259, 0.6634, 0.3666], ["Ta", 0.3616, 0.6149, 0.7786], ["O", 0.637, 0.66, 0.2172], ["Ta", 0.7456, 0.2381, 0.7433], ["O", 0.5425, 0.1127, 0.7521], ["O", 0.3043, 0.1487, 0.3655], ["O", 0.3027, 0.7397, 0.7506], ["O", 0.3765, 0.9239, 0.3732], ["O", 0.8065, 0.8156, 0.8288], ["O", 0.7388, 0.6304, 0.7507], ["O", 0.5329, 0.0888, 0.6384], ["O", 0.2017, 0.7009, 0.5979], ["Ta", 0.8589, 0.3837, 0.3881], ["Sc", 0.5118, 0.5906, 0.486], ["Sc", 0.1407, 0.0458, 0.5955], ["O", 0.5886, 0.2597, 0.5471], ["O", 0.217, 0.7905, 0.2743], ["Ta", 0.8829, 0.7525, 0.4123], ["Ta", 0.2303, 0.3585, 0.5516], ["O", 0.0527, 0.2047, 0.7202], ["O", 0.3124, 0.0327, 0.5643], ["Sc", 0.257, 0.3177, 0.6801], ["Ta", 0.0583, 0.0265, 0.7444], ["Ta", 0.0154, 0.6448, 0.5921], ["O", 0.8305, 0.9249, 0.7261], ["O", 0.741, 0.5377, 0.8507], ["O", 0.4194, 0.5176, 0.4136], ["O", 0.0815, 0.3569, 0.5146], ["Sc", 0.036, 0.7877, 0.2879], ["Ta", 0.7299, 0.4291, 0.4962], ["H", 0.6264, 0.0246, 0.2652], ["H", 0.8273, 0.1223, 0.2197], ["H", 0.5454, 0.6397, 0.2293], ["H", 0.6722, 0.345, 0.2856], ["H", 0.0613, 0.098, 0.8533], ["H", 0.9576, 0.5085, 0.7923], ["H", 0.5026, 0.3143, 0.8855], ["H", 0.0283, 0.7536, 0.9186]]}, "structure_after_r2scan": {"lattice_angstrom": [[11.0, 0.0, 0.0], [-5.5, 9.526, 0.0], [0.0, 0.0, 24.327]], "sites_fractional": [["Mo", 0.1883, 0.665, 0.0556], ["S", 0.8531, 0.332, 0.992], ["S", 0.8536, 0.3311, 0.1208], ["Mo", 0.3532, 0.9984, 0.0561], ["S", 0.0197, 0.6636, 0.9936], ["S", 0.0218, 0.6648, 0.1202], ["Mo", 0.1867, 0.1649, 0.0562], ["S", 0.8539, 0.8316, 0.9916], ["S", 0.8528, 0.8318, 0.1202], ["Mo", 0.3525, 0.4979, 0.0547], ["S", 0.0205, 0.1654, 0.9917], ["S", 0.0194, 0.1648, 0.1201], ["Mo", 0.5197, 0.8322, 0.0549], ["S", 0.1857, 0.4978, 0.991], ["S", 0.1879, 0.4988, 0.1197], ["Mo", 0.5199, 0.3319, 0.0561], ["S", 0.1864, 0.9984, 0.9921], ["S", 0.1868, 0.9985, 0.1207], ["Mo", 0.6866, 0.6653, 0.0557], ["S", 0.3531, 0.3304, 0.9914], ["S", 0.3532, 0.3328, 0.12], ["Mo", 0.8534, 0.9981, 0.0555], ["S", 0.5203, 0.6653, 0.9906], ["S", 0.5174, 0.6649, 0.1182], ["Mo", 0.687, 0.1654, 0.056], ["S", 0.353, 0.8325, 0.9912], ["S", 0.3542, 0.8316, 0.12], ["Mo", 0.8523, 0.4972, 0.0567], ["S", 0.52, 0.1653, 0.9918], ["S", 0.5201, 0.1652, 0.1203], ["Mo", 0.0199, 0.8321, 0.0565], ["S", 0.6868, 0.498, 0.9919], ["S", 0.686, 0.499, 0.1202], ["Mo", 0.0201, 0.3322, 0.056], ["S", 0.6875, 0.9995, 0.9913], ["S", 0.6865, 0.9978, 0.1198], ["Ta", 0.3847, 0.8478, 0.307], ["Ta", 0.0997, 0.055, 0.3493], ["O", 0.9143, 0.8127, 0.4833], ["O", 0.0071, 0.8044, 0.5816], ["O", 0.7834, 0.157, 0.5954], ["Sc", 0.4239, 0.1711, 0.6924], ["O", 0.6784, 0.701, 0.4157], ["O", 0.9027, 0.9611, 0.3876], ["Ta", 0.6928, 0.2641, 0.6119], ["Ta", 0.4316, 0.8998, 0.4566], ["Ta", 0.7471, 0.0112, 0.4049], ["O", 0.9371, 0.4235, 0.3167], ["Ta", 0.7222, 0.5864, 0.2665], ["Ta", 0.5786, 0.4504, 0.7949], ["O", 0.8478, 0.1979, 0.3775], ["O", 0.3603, 0.4919, 0.6212], ["O", 0.5989, 0.7445, 0.5553], ["O", 0.0784, 0.9802, 0.2809], ["O", 0.7293, 0.0813, 0.7072], ["Sc", 0.7487, 0.5292, 0.6844], ["O", 0.5138, 0.7901, 0.4448], ["O", 0.5659, 0.572, 0.3159], ["Ta", 0.5261, 0.667, 0.6312], ["Ta", 0.1492, 0.5419, 0.4775], ["O", 0.4633, 0.3777, 0.7342], ["O", 0.4746, 0.3109, 0.8475], ["O", 0.3742, 0.677, 0.3221], ["O", 0.5997, 0.0617, 0.4233], ["O", 0.4874, 0.9364, 0.5318], ["O", 0.6861, 0.5773, 0.5142], ["Sc", 0.5024, 0.9374, 0.7174], ["O", 0.505, 0.8342, 0.6383], ["O", 0.5232, 0.9807, 0.2602], ["O", 0.814, 0.4633, 0.578], ["Sc", 0.8964, 0.0973, 0.6534], ["O", 0.9001, 0.3103, 0.7917], ["O", 0.1066, 0.2561, 0.6131], ["O", 0.0834, 0.3587, 0.232], ["O", 0.23, 0.5223, 0.8315], ["O", 0.0583, 0.8572, 0.3759], ["O", 0.2575, 0.4609, 0.7354], ["O", 0.3125, 0.2051, 0.6329], ["Sc", 0.3735, 0.9074, 0.6044], ["O", 0.0394, 0.0057, 0.6674], ["O", 0.5347, 0.6745, 0.7096], ["O", 0.045, 0.8582, 0.7654], ["O", 0.5405, 0.32, 0.4549], ["Ta", 0.6923, 0.7897, 0.769], ["O", 0.0312, 0.5727, 0.522], ["Sc", 0.4755, 0.1629, 0.3905], ["O", 0.6545, 0.3942, 0.2539], ["O", 0.0555, 0.4791, 0.4122], ["O", 0.5235, 0.5948, 0.8098], ["Sc", 0.0899, 0.3331, 0.791], ["O", 0.0001, 0.618, 0.7846], ["Ta", 0.9797, 0.2839, 0.2893], ["O", 0.8949, 0.6786, 0.2306], ["O", 0.6667, 0.3055, 0.3592], ["O", 0.8346, 0.6643, 0.3316], ["O", 0.3151, 0.5606, 0.5212], ["Ta", 0.3869, 0.1892, 0.5166], ["Sc", 0.1412, 0.7613, 0.7198], ["O", 0.8308, 0.5489, 0.4287], ["O", 0.0798, 0.2127, 0.3307], ["O", 0.7086, 0.3998, 0.7584], ["O", 0.25, 0.7386, 0.4588], ["O", 0.3088, 0.9357, 0.6865], ["O", 0.8471, 0.9542, 0.5914], ["Ta", 0.9024, 0.708, 0.8244], ["O", 0.052, 0.1349, 0.8175], ["O", 0.7771, 0.9979, 0.4794], ["O", 0.6018, 0.3427, 0.6563], ["Sc", 0.6914, 0.9716, 0.551], ["O", 0.8118, 0.129, 0.2582], ["O", 0.2456, 0.1421, 0.7376], ["O", 0.6291, 0.8771, 0.3504], ["O", 0.0289, 0.7885, 0.8819], ["O", 0.801, 0.3251, 0.4668], ["O", 0.5518, 0.8389, 0.7847], ["O", 0.4093, 0.3872, 0.523], ["O", 0.1951, 0.1668, 0.5259], ["O", 0.9627, 0.6322, 0.6708], ["O", 0.6922, 0.648, 0.6323], ["O", 0.3698, 0.0596, 0.4625], ["Sc", 0.805, 0.7675, 0.557], ["O", 0.8293, 0.3447, 0.6754], ["Ta", 0.5176, 0.6645, 0.3662], ["Ta", 0.3646, 0.6198, 0.7795], ["O", 0.6505, 0.675, 0.2184], ["Ta", 0.7493, 0.2465, 0.7421], ["O", 0.5459, 0.124, 0.7521], ["O", 0.2894, 0.1438, 0.3675], ["O", 0.3044, 0.7385, 0.7461], ["O", 0.3797, 0.9325, 0.3724], ["O", 0.8158, 0.8261, 0.8295], ["O", 0.7431, 0.6406, 0.7526], ["O", 0.5326, 0.0937, 0.6378], ["O", 0.1972, 0.7088, 0.6126], ["Ta", 0.8482, 0.3806, 0.3886], ["Sc", 0.5096, 0.5972, 0.4867], ["Sc", 0.1363, 0.0429, 0.5953], ["O", 0.5791, 0.2589, 0.5474], ["O", 0.2175, 0.7966, 0.2745], ["Ta", 0.8752, 0.7564, 0.4122], ["Ta", 0.2297, 0.3594, 0.5519], ["O", 0.0449, 0.2103, 0.7201], ["O", 0.304, 0.0264, 0.5648], ["Sc", 0.2501, 0.3129, 0.6811], ["Ta", 0.0549, 0.0325, 0.7442], ["Ta", 0.0132, 0.643, 0.5936], ["O", 0.8323, 0.9308, 0.7276], ["O", 0.7525, 0.5477, 0.8502], ["O", 0.3991, 0.5293, 0.416], ["O", 0.0902, 0.3475, 0.5055], ["Sc", 0.0313, 0.7807, 0.29], ["Ta", 0.7136, 0.4256, 0.4937], ["H", 0.6259, 0.0288, 0.2636], ["H", 0.8149, 0.1097, 0.2196], ["H", 0.5602, 0.6625, 0.2283], ["H", 0.6548, 0.3383, 0.2851], ["H", 0.0429, 0.0939, 0.8534], ["H", 0.9615, 0.5178, 0.7901], ["H", 0.496, 0.3037, 0.8853], ["H", 0.0405, 0.7513, 0.9166]]}, "definitions": "The barrier for holes is the channel's valence edge less the insulator's, and that for electrons is the insulator's conduction edge less the channel's. By our own rule, the glass's valence edge passes over one filled level for every 20 anions, which in oxides usually puts it 0.2 to 0.7 eV under the highest, and with nitrogen can put it further. Its conduction edge passes over up to as many empty levels that are spread over fewer than ten atoms.", "run_times": ["r²SCAN and HSE06 on the channel in our DFT code, 2 runs (3 to 12 atoms): 8 to 30 s each on 16 vCPUs (AMD EPYC, Intel Xeon).", "melt, quench and vibrations of the glass with PET-MAD, 6 runs (99 atoms): 2,067 to 2,148 s each on 4 vCPUs (AMD EPYC).", "r²SCAN relaxation of the glass in our DFT code, 6 runs (99 atoms): 135 to 538 s each on 16 vCPUs (AMD EPYC, Intel Xeon).", "levels of the glass in our DFT code, once with HSE06 and twice with dielectric-dependent PBE0, 6 runs (99 atoms): 218 to 419 s each on 16 vCPUs (AMD EPYC).", "melt and quench of the film with PET-MAD, 16 runs (124 atoms): 1,950 to 2,430 s each on 4 vCPUs (AMD EPYC).", "relaxation of the sheet on the film with PET-MAD and D3, 16 runs (160 atoms): 234 to 647 s each on 4 vCPUs (AMD EPYC, Intel Xeon).", "r²SCAN+rVV10 relaxation of the stack in our DFT code, 16 runs (160 atoms): 65 to 120 s each on 16 vCPUs (AMD EPYC, Intel Xeon)."]}